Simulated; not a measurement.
{"formula": "NbW3Mo4", "space_group": "Pmmm", "property": "optical response and colour of a metal", "method": {"name": "r²SCAN", "program": "dft", "known_error": "In our tests on 21 metals, its reflectance near 633 nm missed the measured one by 4 percentage points in the median, but by 19 to 28 in copper, TiN and AuAl₂, and in an earlier test by 38 in VN."}, "notes": ["The spectrum is that of independent particles, without local fields or spin–orbit coupling. The free electrons' damping isn't calculated, but taken as 0.1 eV. The transitions between bands are smeared by 0.1 eV, and their lifetimes, which would smooth peaks and dips, are left out.", "A reflectance is a flat surface's at normal incidence, and the colour is that of its mirror reflection in daylight. They and ε are means over polarisations. The film is free-standing and has that mean ε, and the sunlight is AM1.5G. The sphere is far smaller than the wavelength, and a value for a range is a mean over photon energy.", "The lowest plasmon is taken as the first energy at which ε₁ rises through zero with an ε₂ under 2, or under 5 if that zero is sharp. The strongest peak of energy loss can lie far higher. Over 8 eV ε₁ often grazes zero, so the plasmon can be many eV wide, and another zero could have counted. Its energy hasn't been tested against measurement."], "structure": {"cell": {"a": 3.175, "b": 4.484, "c": 8.981}, "sites": [["Nb", "1a", 0, 0, 0], ["W", "1c", 0, 0, 0.5], ["W", "2r", 0, 0.5, 0.2517], ["Mo", "1f", 0.5, 0.5, 0], ["Mo", "1h", 0.5, 0.5, 0.5], ["Mo", "2s", 0.5, 0, 0.2546]], "relaxed_in": "r²SCAN", "starting_structure": "a calculated one from the Alexandria database"}, "values": {"unscreened_plasma_energy_of_free_electrons_eV": 7.34, "least_unscreened_plasma_energy_over_polarisations_eV": 7.25, "polarisation_of_plasmon_and_onset": "none, as they are those of the mean ε", "lowest_plasmon_eV": 15.28, "interband_onset_eV": null, "reflectance_percent": {"450 nm": 57, "550 nm": 54, "633 nm": 58, "650 nm": 59}, "permittivity_at_633_nm": {"ε1": -1.6, "ε2": 24}, "interband_ε2": {"0.5 eV": 33, "0.75 eV": 25, "1 eV": 29, "1.25 eV": 33, "1.5 eV": 34, "2 eV": 23, "3 eV": 24, "5 eV": 23}, "plasmonic_quality_−ε1/ε2_at_633_nm": 0.07, "colour_CIELAB": {"L*": 79, "a*": 2, "b*": -1, "C*": 3}, "sunlight_absorbed_by_an_opaque_piece_percent": 36, "daylight_through_a_10_nm_film_percent": 18, "width_of_hyperbolic_range_eV": 0.0, "absorption_of_a_small_sphere_in_water_um2_per_um3": {"400 to 700 nm": 10, "700 to 1350 nm": 4.1}, "mean_interband_ε2_from_800_to_2500_nm": 30}, "ground_state": {"method": "r²SCAN", "program": "dft", "energy_above_hull_meV_per_atom": 5, "magnetic_order": "none"}, "notes_on_the_results": {"notes": ["The free electrons' plasma energy is 7.34 eV (7.4 along a, 7.4 along b and 7.2 along c). The mean ε₁ first rises through zero at 2.02 eV, but with an ε₂ of 23 that is too damped to count as a plasmon. The lowest zero that is sharp, or has little loss, is the plasmon at 15.28 eV.", "Up to 8 eV, the mean ε₂ of the transitions between bands has local peaks of 34 at 1.4 eV and 26 at 4.7 eV. It is already over 1 at 0.3 eV, the lowest energy that is looked at, so no onset is given. A clear window, in which it stays under 1 just above the plasmon, is looked for only where the plasmon lies under 5 eV.", "The absorption of a small sphere of it in water has no strong, clear peak between 0.5 and 5 eV, but rises to 23 μm² per μm³ by 5 eV. The sphere's plasmon needs ε₁ near −3.5 and a small ε₂.", "From 2.92 eV to 3.09 eV, ε₁ is negative for one polarisation and positive for another, and that is the widest of several such stretches. But to count as hyperbolic it has to be larger in size than ε₂ in both, and no such range is 0.05 eV wide. Within that stretch it comes nearest at 3.02 eV, where ε is −0.50 + 24i along a, 0.50 + 24i along b and −0.03 + 24i along c."]}, "run_times": {"this_property": ["r²SCAN single point with independent-particle optics (8 atoms, 448 k-points, 224-point k-mesh for the optics, 138 bands, k·p interpolation between the k-points): 3.5 min on 4 vCPUs (AMD EPYC)."]}}